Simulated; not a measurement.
{"formula": "TaNbTe4", "space_group": "P-6m2", "property": "electric field gradients and quadrupole couplings", "method": {"name": "r²SCAN+rVV10", "program": "dft", "known_error": "In our tests on 74 crystals, none a known magnet or with a U, 83 quadrupole couplings lay typically 10% from the measured ones, but small ones can be far off, and in four salts with nearly degenerate d orbitals Fe's Mössbauer splittings were mostly 1.6 to 3 times too large."}, "notes": ["The gradients are for atoms at rest. Vzz is the tensor's principal value of largest size. A coupling is the size of eQVzz/h, for the isotope's tabulated quadrupole moment Q (Stone, IAEA, INDC(NDS)-0833, 2021). A site's number counts its element's sites in the structure's order.", "Spin–orbit coupling is left out, which can move the gradients at and beside Ta and Te. In our tests it moved some heavy elements' by next to nothing, and Bi's in Bi₂Se₃ by over half.", "The gradients are those of the magnetic state, whose order, uneven filling of the orbitals or slight distortion can give a site a gradient or an asymmetry that the structure's symmetry forbids. Where it makes a site's atoms differ, the largest is given. An NQR line leaves out the hyperfine field of that order, which would split it.", "The remaining notes are on the crystal's structure and ground state.", "r²SCAN+rVV10 can give a metal moments that are too large, or that the real one lacks, and can choose the wrong order."], "caution": "Some of these results are doubtful; see the notes after them.", "values": {"sites": {"Ta": {"Vzz_1e21_V_per_m2": -20.5, "asymmetry": 0.0, "isotope": "181Ta", "quadrupole_coupling_size_MHz": 1572, "highest_NQR_line_MHz": 337}, "Nb": {"Vzz_1e21_V_per_m2": -8.11, "asymmetry": 0.0, "Vzz_axis": "along c", "isotope": "93Nb", "quadrupole_coupling_size_MHz": 62.8, "highest_NQR_line_MHz": 10.5}, "Te1": {"Vzz_1e21_V_per_m2": -12.0, "asymmetry": 0.0}, "Te2": {"Vzz_1e21_V_per_m2": -11.3, "asymmetry": 0.0}}}, "structure": {"cell": {"a": 3.693, "c": 14.108}, "sites": [["Ta", "1a", 0, 0, 0], ["Nb", "1d", "1/3", "2/3", 0.5], ["Te", "2g", 0, 0, 0.3704], ["Te", "2h", "1/3", "2/3", 0.1287]], "relaxed_in": "r²SCAN+rVV10", "starting_structure": "a calculated one from the Open Quantum Materials Database"}, "ground_state": {"method": "r²SCAN+rVV10", "program": "dft", "energy_above_hull_meV_per_atom": 16, "magnetic_order": "ferromagnetic", "kind_of_order_is_decided_in_this_method": false}, "notes_on_the_results": {"notes": ["By Löwdin's projections, Nb's d orbitals hold 4.27 electrons, and dxy + dx²−y² − (dxz + dyz)/2 − dz² is −0.09, with z along the axis of Vzz. These counts move charge from anions to cations, so they compare only between sites with like neighbours, and to about 0.03 electron. A positive imbalance makes Vzz more positive, but uneven p orbitals, which aren't counted, often outweigh it.", "At Ta, Te1 and Te2, a coarser mesh of k-points may change the gradient by up to a quarter, or by 0.04 × 10²¹ V/m² where it is small.", "The remaining notes are on the crystal's structure and ground state.", "Another structure of this formula, one from the Materials Project in space group P1, lies 8 meV per atom below the crystal.", "The magnetic order is undecided, since the lowest states are too close to rank with confidence."]}, "run_times": {"this_property": ["r²SCAN+rVV10 single point with electric field gradients, 2 runs (6 atoms, spin-polarised): 86 s (1,445 k-points) and 1.9 min (2,904 k-points) on 16 vCPUs (Intel Xeon).", "r²SCAN+rVV10 single point (6 atoms, 676 k-points, spin-polarised): 2.3 min on 4 vCPUs (Intel Xeon).", "Together these used 63 vCPU-minutes."]}}